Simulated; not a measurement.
{"formula": "SrCeAs2", "space_group": "P6_3/mmc", "property": "relaxed structure and formation energy", "method": {"name": "r²SCAN+rVV10", "program": "dft", "known_error": "On compounds with a large volume per atom in our tests, it missed measured formation enthalpies by 0.06 eV per atom and volumes by 1.7% on average. Its competing phases and elements may have used any of our builds. Put on one zero, their energies agreed within 0.13 meV per atom in nine of ten, but about one magnetic run in fifty ended in another state."}, "notes": ["A learned potential took the relaxation's first steps, and DFT finished it. No distortion of lower symmetry was looked for, except any that an order of spins or orbitals brings, so the crystal may be unstable against one.", "The hull is built from a list of measured and predicted phases of these elements, in the same method. Most of those were relaxed by a learned potential and then loosely by DFT, which in a few left the potential's cell as it was.", "The formation energy is relative to fcc Sr (ferromagnetic in r²SCAN+rVV10, unlike the real metal; the moments lower that metal by about 8 meV per Sr atom), fcc Ce and grey As.", "r²SCAN leaves the 4f electron of trivalent Ce at the Fermi level, which can make an insulator a metal. A partly filled 4f shell has several states in r²SCAN, and a calculation can end in one that is up to 0.1 eV per atom above the lowest."], "caution": "Some of these results are doubtful; see the notes after them.", "values": {"formation_energy_eV_per_atom": -1.494, "energy_above_hull_meV_per_atom": 22, "cohesive_energy_eV_per_atom": 4.6, "band_gap_eV": 0.68, "gap_is_direct": false, "least_direct_gap_eV": 0.7, "density_g_per_cm3": 5.53, "volume_Å3_per_atom": 28.35, "magnetic_order": "none", "dimensions_of_bonding": 3, "is_polar": false, "nearest_neighbours_Å": {"Ce–As": 2.93, "Sr–As": 3.18}, "neighbours": {"Sr": "6 As at 3.18 Å [SrAs₆ trigonal prism]", "Ce": "6 As at 2.93 Å [CeAs₆ octahedron, angles 86 to 94°]", "As": "3 Ce at 2.93 Å and 3 Sr at 3.18 Å"}, "lowest_mixture_of_other_formulas": [{"formula": "SrCe5As6", "space_group": "C2/m", "share_of_atoms": 0.6, "formation_energy_eV_per_atom": -1.655, "structure_is_from": "Alexandria"}, {"formula": "SrAs", "space_group": "P-62m", "share_of_atoms": 0.4, "formation_energy_eV_per_atom": -1.297, "structure_is_from": "the Materials Project"}], "energy_above_that_mixture_meV_per_atom": 18}, "structure": {"cell": {"a": 4.291, "c": 14.221}, "sites": [["Sr", "2c", "1/3", "2/3", 0.25], ["Ce", "2a", 0, 0, 0], ["As", "4f", "1/3", "2/3", 0.6097]], "relaxed_in": "r²SCAN+rVV10", "before_relaxation": {"source": "a calculated one, made by putting other elements into a structure from the Materials Project or the Crystallography Open Database and relaxing it with the learned potential PET-OMat", "space_group": "P6_3/mmc", "cell": {"a": 4.333, "c": 14.244}, "sites": [["Sr", "2c", "1/3", "2/3", 0.25], ["Ce", "2a", 0, 0, 0], ["As", "4f", "1/3", "2/3", 0.6089]]}}, "notes_on_the_results": {"notes": ["With a gap as narrow as this crystal's, r²SCAN+rVV10 can put the wrong valley lowest, as it does in Ge.", "Through its 6 As, Sr shares edges with 6 Sr and 6 Ce, and corners with 6 Ce. Through its 6 As, Ce shares edges with 6 Sr and 6 Ce, and corners with 6 Sr.", "The crystal lies 22 meV per atom above another structure of this formula, one from Alexandria in space group R-3m. That structure has a formation energy of −1.516 eV per atom and 28.5 Å³ per atom, and is listed with 4 atoms in its primitive cell. On its own mesh of k-points, that structure's gap is 0.7 eV in r²SCAN+rVV10 (a full calculation, which looks between those k-points, may find it up to 1 eV narrower, or closed).", "No moments survive from a start with parallel spins.", "The band gap is indirect, from a point near k = (0.13, 0.13, 0) to Γ. The least direct gap lies at a point near k = (0.13, 0.13, 0). Here k is in the reciprocal axes of the conventional cell.", "At its size, the gap in r²SCAN+rVV10 is typically 20 to 40% too narrow, by our tests, and can be under half the real one.", "Its Ce comes out tetravalent, with no moment, which is doubtful in a compound without N, O, F or Cl: in our tests Ce was trivalent in all 30 such compounds that had a gap and a measured structure, though most of their formulas ask for that. So the real crystal, if it exists, may have moments on Ce, and then a narrower gap or none, whatever the method's usual error."]}, "run_times": {"relaxation_and_ground_state": ["The learned potential PET-MAD, first guess at the structure, which DFT may not use (8 atoms): 11 s on 4 vCPUs (AMD EPYC).", "r²SCAN+rVV10 single point, 3 runs (8 atoms): from 12 s (54 k-points, spin-polarised) to 22 s (243 k-points) on 4 vCPUs (Intel Xeon), summing to 55 s.", "r²SCAN+rVV10 relaxation (8 atoms, 98 k-points, 3 steps): 20 s on 4 vCPUs (Intel Xeon).", "r²SCAN+rVV10 single point with band energies, 2 runs (8 atoms, 147 k-points): 13 s (bands at 27 k-points) and 28 s (bands at 70 k-points) on 4 vCPUs (Intel Xeon).", "Together these used 8.5 vCPU-minutes."]}}